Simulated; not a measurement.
{"series": "Si on the Hf site of amorphous HfO₂ in a stack of HfO₂ on Si(001), by its depth at interface 1, the upper (001) face of Si under HfO₂", "what_changes": "its depth, and with it the local bonds and strain, and the potential of any built-in field, which in a glass is an accident of this small cell", "about": "These values are gathered from the members' own records, and the series may have further members that aren't given here. A pair of members is compared in the methods that have both. The methods disagree on it if two put it in opposite orders, each by more than any stated margin, and it's otherwise too close to tell if one is within that margin. Signs are counted likewise. A percentage is null where the mean size is within the margin. Agreement between methods doesn't show that they're right.", "quantities": [{"quantity": "the formation energy of charge 0, in eV, with atoms exchanged with their elements", "methods_and_checks": ["Plane-wave PAW DFT, with waves that fade out about a cutoff of 510 eV and end at 561, the one k-point (¼, ¼, ¼) and 0.01 eV of Gaussian smearing. The meta-GGA r²SCAN and the screened hybrid HSE06 each relaxed all the atoms, at a fixed lattice. Each cell is a periodic stack of 200 to 350 atoms or so, and a charge's images are corrected for in a model of layered dielectrics. Each charge has the lowest form that a search found near that site with the charge kept at the defect. Where a level lies outside the stack's gap, one of its charges is only metastable, and may lie several eV over a form that gives its carrier to the bands. A layer's band edges are calculated apart, in the same functional on a k-mesh, and lined up by the potential at its inner atoms. They are the bulk material's, and lack a thin layer's confinement, though a monolayer's are those of the lone sheet. A crystal's have r²SCAN's shift from spin–orbit coupling, which nothing else has, and a glass's lie in the tails of its bands. Against 10 measured levels of dangling bonds at Si and SiC under SiO₂, HSE06 was 0.58 eV off on average (28% of the gap). That failed our check, as it did no better between like cases than predicting no change. On Si its +1/0 levels were on average 0.31 eV too low (28%), and its 0/−1 levels 0.13 eV too high (12%). On SiC those of a C adatom over a second-layer C, which may not be the measured centre, were 2.01 eV too high (62%). Against 46 measured levels of main-group defects in bulk crystals, placed in the middle of such stacks' channels, HSE06 gave a value for 43, and was 0.13 eV off on average (7% of the gap). That missed our marks, but beat predicting no change between like cases. Against 24 measured levels of transition metals placed likewise, HSE06 was 0.18 eV off on average (13% of the gap). That passed our check. Against 9 measured levels in insulators, which are less surely assigned, HSE06 gave a value for 7, and was 0.54 eV off on average (8% of the insulator's calculated gap), mostly too low. That missed our marks, but beat predicting no change between like cases. Against 36 measured valence offsets at insulators, HSE06 was 0.73 eV off on average (36% of their size), mostly too low. That missed our marks, but beat predicting no change between like cases. HSE06's isotropic hyperfine couplings were a median of 22% from 9 measured ones. That missed our marks, but beat predicting no change between like cases."], "members": [{"member": "3.1 Å into the amorphous HfO₂ from interface 1, the upper (001) face of Si under HfO₂ (at Hf236, which was bonded to six O)", "HSE06": 2.75, "HISS": 2.84, "r²SCAN": 2.99}, {"member": "3.5 Å into the amorphous HfO₂ from interface 1, the upper (001) face of Si under HfO₂ (at Hf138, which was bonded to eight O)", "note": "In a cell of twice the area, charge 0 relaxed to other bonds, which is part of its change there.", "HSE06": 2.73, "HISS": 2.9, "r²SCAN": 2.91}, {"member": "3.6 Å into the amorphous HfO₂ from interface 1, the upper (001) face of Si under HfO₂ (at Hf142, which was bonded to eight O)", "note": "In HSE06 these atoms have left their sites in the clean stack, by up to 1.7 Å: in charge 0, O173. The energies and levels of such a charge include that rearrangement. In HSE06's charge 0 the stack has rebonded well beyond the defect, and an atom over 5 Å away has moved by over 1 Å. Its energy and levels include that rearrangement. In HSE06's charge 0 the atoms that have moved or rebonded reach nearly or right across the cell, so that form may need its own periodic images. A cell of twice the area gave no check of it.", "HSE06": 1.39, "HISS": 1.38, "r²SCAN": 1.62}, {"member": "6.2 Å into the amorphous HfO₂ from interface 1, the upper (001) face of Si under HfO₂ (at Hf205, which was bonded to six O)", "note": "A cell of twice the area moves HSE06's energy of charge 0 by +0.16 eV, so the values aren't converged to better than that.", "HSE06": 1.63, "HISS": 1.65, "r²SCAN": 1.89}], "agreement": {"margin": 0.05, "all methods": {"on_each_member's_sign": {"agree": 4, "disagree": 0}, "on_each_pair's_order": {"agree": 5, "disagree": 1}}, "HISS against HSE06": {"on_each_member's_sign": {"agree": 4, "disagree": 0}, "on_each_pair's_order": {"agree": 5, "disagree": 0, "too_close_to_tell": 1}, "mean_difference": 0.0675, "mean_absolute_difference_as_percent_of_the_mean_size": 3.4, "mean_absolute_difference_in_changes_between_members_as_percent_of_their_mean_size": 11.8}, "r²SCAN against HSE06": {"on_each_member's_sign": {"agree": 4, "disagree": 0}, "on_each_pair's_order": {"agree": 5, "disagree": 0, "too_close_to_tell": 1}, "mean_difference": 0.228, "mean_absolute_difference_as_percent_of_the_mean_size": 10.7, "mean_absolute_difference_in_changes_between_members_as_percent_of_their_mean_size": 4.8}}}]}